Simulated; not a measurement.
{"material": "amorphous Si₆₈B₂₂Al₁₀ oxide", "family": "silicate glasses and oxynitrides", "design": {"base": "Si", "second": "Al", "second_percent": 10, "third": "B", "third_percent": 22, "fourth": null, "fourth_percent": 0, "nitrogen": 0}, "nominal_atomic_percent": {"Al": 3.52, "B": 7.75, "O": 64.79, "Si": 23.94}, "method": "One cell of this glass, which learned potentials quenched from the melt and DFT then relaxed. One cell's values scatter about the glass's. Springs kept the hot anions from pairing. So fast a quench leaves more disorder than a real glass has, and the composition may really crystallise or unmix. VASP then calculated the cells in r²SCAN+rVV10 at one k-point, without spin. A cell counts as relaxed if no force is over 0.15 eV/Å. A learned potential proposes how the ions follow a strain or a field, and directions in which it slides are pinned. That can leave one cell's modulus a fifth too high. The moduli are Voigt's averages, an upper bound. Neighbours are counted within 1.32 times the cation's usual distance to its three nearest anions, and their means are over the cations. The mean bond length averages each kind of bond's median. The formation energy is from the elements' crystals and molecules, whose runs had their own cutoff and k-meshes, with no correction. The electrons' responses are plain r²SCAN's. The spectrum is of independent electrons on a finer mesh, with the empty bands raised by HSE06's shift. Tauc's line is fitted where α is 30,000 to 200,000 per cm, and no gap is given where it ends well below the cells' lowest transitions. The index is at 633 nm, from ε∞ in a finite field, with that spectrum's dispersion.", "check_against_measurements": {"summary": "Against measurements on dense films and bulk glasses of oxides and oxynitrides, this method's mean error, and its root-mean-square error in a change, were: density 1% low and 5% (45 cases); Young's modulus 18% low and 21% (29 cases); index 1% high and 3% (34 cases); dielectric constant κ 3% low and 37% (76 cases); Tauc gap 13% low and 23% (31 cases, and 1 with no value). Over amorphous materials of all sorts, they were 1% high and 2% for 50 bond lengths, and 1% high and 13% for 53 coordination numbers. No formation energy or thermal conductivity was compared.", "properties": {"density": {"bar": "met", "least_change_taken_as_resolved": "12%"}, "Young's modulus": {"bar": "missed, with an error in a change of 21% (23% among films), against a bar of 11% and 64% for predicting no change", "least_change_taken_as_resolved": "26%"}, "refractive index": {"bar": "missed, with an error in a change of 4.1% among films, against a bar of 3.5% and 19% for predicting no change", "least_change_taken_as_resolved": "7%"}, "dielectric constant κ": {"bar": "missed, with an error in a change of 37% (45% among films), against a bar of 15% and 90% for predicting no change", "least_change_taken_as_resolved": "57%"}, "Tauc gap": {"bar": "missed, with an error in a change of 23%, against a bar of 9% and 39% for predicting no change", "least_change_taken_as_resolved": "26%"}, "mean bond length": {"bar": "missed, with an error in a change of 2.7% among films, against a bar of 2% and 22% for predicting no change", "least_change_taken_as_resolved": "4%"}, "mean coordination number": {"bar": "missed, with an error in a change of 13% (15% among films), against a bar of 10% and 69% for predicting no change", "least_change_taken_as_resolved": "17%"}}}, "atoms_in_the_cell": {"Al": 4, "B": 8, "O": 66, "Si": 24}, "density_g_per_cm3": 2.145, "youngs_modulus_gpa": 61.539, "mean_coordination": 3.861, "mean_bond_length_angstrom": 1.589, "formation_energy_ev_per_atom": -2.884, "static_dielectric_constant": 3.81, "refractive_index": 1.462, "tauc_gap_ev": 7.593, "bulk_modulus_gpa": 36.059, "shear_modulus_gpa": 25.313, "electronic_dielectric_constant": 2.115, "hse06_gap_between_levels_at_gamma_ev": 6.549, "failures": [], "structure_from_the_learned_potential": {"cubic_cell_side_angstrom": 11.444, "positions_angstrom": {"Al": [[2.293, 2.584, 9.347], [8.22, 2.024, 7.564], [1.151, 9.892, 2.198], [10.661, 9.285, 6.77]], "B": [[10.923, 1.569, 11.179], [8.085, 3.67, 5.063], [5.886, 8.413, 5.183], [1.508, 10.907, 6.878], [2.959, 7.715, 2.403], [10.446, 7.692, 8.917], [6.288, 0.816, 8.803], [3.63, 0.326, 5.827]], "O": [[6.702, 7.346, 5.432], [7.77, 3.517, 6.645], [5.712, 3.998, 10.015], [2.147, 3.629, 10.767], [4.11, 8.133, 1.769], [1.025, 9.581, 7.299], [4.207, 4.223, 2.598], [9.474, 5.328, 7.291], [4.952, 10.618, 2.316], [0.136, 8.257, 9.533], [5.443, 8.644, 3.921], [4.095, 5.65, 4.779], [10.352, 7.799, 7.587], [0.27, 2.196, 0.68], [1.714, 10.561, 0.76], [6.235, 1.958, 7.829], [2.414, 4.726, 6.615], [11.153, 10.456, 2.818], [9.961, 1.975, 7.316], [6.919, 5.568, 8.276], [7.127, 6.22, 10.74], [2.63, 7.9, 8.797], [3.809, 11.241, 4.586], [11.263, 0.321, 10.717], [8.959, 9.033, 2.881], [0.578, 0.39, 6.656], [5.474, 9.302, 6.156], [2.008, 8.585, 2.806], [7.536, 2.943, 0.007], [2.655, 2.333, 1.733], [9.852, 2.206, 10.687], [5.143, 8.61, 8.634], [7.503, 9.562, 7.722], [4.819, 1.714, 3.096], [7.236, 4.779, 4.676], [8.895, 7.376, 0.807], [7.538, 6.772, 2.963], [0.869, 2.288, 8.471], [7.761, 2.375, 4.528], [4.203, 6.591, 7.146], [9.042, 0.023, 3.958], [2.833, 11.044, 6.706], [2.256, 1.208, 10.716], [9.328, 4.89, 11.09], [6.462, 0.081, 4.29], [9.499, 7.087, 9.704], [6.693, 8.764, 1.55], [8.42, 3.5, 8.996], [9.167, 6.578, 5.012], [10.36, 9.452, 5.112], [9.478, 3.983, 4.99], [9.909, 10.509, 7.742], [4.686, 6.325, 9.67], [0.65, 2.87, 5.911], [4.249, 1.491, 6.139], [8.024, 0.476, 6.351], [4.917, 4.0, 6.719], [5.945, 1.262, 10.095], [7.865, 0.585, 8.744], [5.563, 11.145, 8.268], [0.117, 5.468, 5.617], [2.746, 6.388, 2.62], [1.958, 4.311, 4.07], [3.751, 2.479, 8.525], [1.81, 10.312, 9.6], [5.009, 2.609, 0.656]], "Si": [[8.732, 6.422, 10.957], [3.937, 5.229, 6.332], [6.091, 5.53, 9.704], [1.42, 8.945, 8.843], [8.13, 4.633, 7.786], [1.835, 2.469, 0.375], [0.087, 1.916, 7.119], [5.88, 9.672, 7.687], [9.877, 10.085, 3.726], [1.254, 4.311, 5.543], [5.316, 9.03, 2.36], [4.762, 2.499, 7.312], [8.399, 10.894, 7.658], [8.825, 3.426, 10.623], [1.368, 11.251, 10.826], [7.627, 6.335, 4.513], [4.142, 7.361, 8.556], [4.213, 2.729, 2.029], [5.027, 0.2, 3.569], [3.241, 5.144, 3.497], [7.85, 0.795, 4.709], [8.047, 8.0, 2.051], [6.036, 2.66, 10.881], [9.96, 5.348, 5.707]]}}, "structure_relaxed_by_dft": {"cubic_cell_side_angstrom": 11.422, "positions_angstrom": {"Al": [[2.289, 2.582, 9.321], [8.194, 2.023, 7.556], [1.177, 9.9, 2.219], [10.639, 9.263, 6.764]], "B": [[10.899, 1.546, 11.145], [8.06, 3.665, 5.057], [5.86, 8.408, 5.167], [1.499, 10.887, 6.865], [2.959, 7.706, 2.4], [10.425, 7.665, 8.903], [6.276, 0.806, 8.789], [3.622, 0.327, 5.822]], "O": [[6.675, 7.339, 5.427], [7.752, 3.516, 6.628], [5.702, 3.978, 9.997], [2.127, 3.642, 10.726], [4.112, 8.108, 1.754], [1.021, 9.563, 7.289], [4.211, 4.228, 2.586], [9.46, 5.314, 7.277], [4.933, 10.61, 2.295], [0.13, 8.243, 9.528], [5.437, 8.646, 3.899], [4.087, 5.66, 4.766], [10.347, 7.769, 7.567], [0.26, 2.19, 0.665], [1.739, 10.552, 0.777], [6.234, 1.958, 7.813], [2.417, 4.713, 6.601], [11.151, 10.451, 2.828], [9.93, 1.973, 7.294], [6.899, 5.565, 8.265], [7.12, 6.184, 10.737], [2.619, 7.874, 8.777], [3.778, 11.214, 4.575], [11.254, 0.293, 10.702], [8.952, 9.015, 2.873], [0.557, 0.378, 6.617], [5.437, 9.287, 6.145], [2.023, 8.59, 2.822], [7.531, 2.921, 0.01], [2.639, 2.354, 1.725], [9.841, 2.183, 10.623], [5.136, 8.592, 8.631], [7.487, 9.532, 7.697], [4.787, 1.717, 3.109], [7.209, 4.777, 4.664], [8.891, 7.351, 0.809], [7.511, 6.77, 2.954], [0.87, 2.251, 8.452], [7.741, 2.366, 4.521], [4.206, 6.578, 7.144], [9.012, 0.023, 3.934], [2.824, 11.047, 6.716], [2.257, 1.219, 10.693], [9.334, 4.865, 11.068], [6.432, 0.075, 4.293], [9.472, 7.061, 9.681], [6.691, 8.766, 1.529], [8.393, 3.495, 8.977], [9.143, 6.578, 5.0], [10.324, 9.445, 5.113], [9.457, 3.985, 4.976], [9.896, 10.474, 7.755], [4.671, 6.306, 9.671], [0.643, 2.866, 5.901], [4.258, 1.488, 6.119], [8.014, 0.463, 6.338], [4.923, 3.997, 6.696], [5.927, 1.249, 10.079], [7.849, 0.576, 8.731], [5.544, 11.124, 8.241], [0.123, 5.465, 5.597], [2.73, 6.378, 2.609], [1.968, 4.292, 4.061], [3.749, 2.48, 8.505], [1.823, 10.289, 9.583], [5.005, 2.587, 0.666]], "Si": [[8.727, 6.394, 10.941], [3.939, 5.226, 6.317], [6.077, 5.512, 9.697], [1.415, 8.924, 8.83], [8.109, 4.63, 7.771], [1.819, 2.49, 0.368], [0.077, 1.902, 7.099], [5.862, 9.648, 7.672], [9.862, 10.07, 3.715], [1.255, 4.301, 5.529], [5.308, 9.022, 2.336], [4.763, 2.499, 7.293], [8.387, 10.863, 7.647], [8.818, 3.403, 10.599], [1.389, 11.229, 10.811], [7.599, 6.334, 4.505], [4.134, 7.343, 8.555], [4.199, 2.729, 2.029], [5.001, 0.197, 3.563], [3.239, 5.142, 3.485], [7.826, 0.787, 4.701], [8.036, 7.991, 2.038], [6.027, 2.643, 10.868], [9.944, 5.351, 5.694]]}}, "run_times": ["melt and quench on the learned potential PET-MAD-S 1.6 (with VASP's single points, to correct its pressure), 6 runs (97 to 102 atoms): 4,787 to 9,011 s each on 4 vCPUs (AMD EPYC).", "r²SCAN+rVV10 relaxation in VASP, 6 runs (97 to 102 atoms): 267 to 595 s each on 16 vCPUs (AMD EPYC).", "r²SCAN response to a field in VASP, 4 runs (97 to 102 atoms): 682 to 1,760 s each on 16 vCPUs (AMD EPYC, Intel Xeon).", "r²SCAN+rVV10 force constants in VASP, 4 runs (97 to 102 atoms): 602 to 713 s each on 16 vCPUs (AMD EPYC, Intel Xeon).", "r²SCAN+rVV10 elastic constants in VASP, 6 runs (97 to 102 atoms): 737 to 1,044 s each on 16 vCPUs (AMD EPYC).", "HSE06 levels in VASP, 4 runs (97 to 102 atoms): 137 to 168 s each on 16 vCPUs (AMD EPYC).", "r²SCAN optical spectrum in VASP, 4 runs (97 to 102 atoms): 417 to 656 s each on 16 vCPUs (AMD EPYC, Intel Xeon).", "r²SCAN response to a field in VASP (again, by damped steps, as the Born charges had missed their sum rule), 3 runs (97 to 102 atoms): 944 to 2,067 s each on 16 vCPUs (AMD EPYC, Intel Xeon)."]}